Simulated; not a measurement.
{"series": "Guests put into the same voids of amorphous Ru₈₀P₂₀, in which only the guest changes", "guest": "Nb", "host": "amorphous Ru₈₀P₂₀", "what": "One extra Nb atom, put in turn into each cell's roomiest void and the roomiest that lies 4.5 Å or more from that, and the lowest way that was found out of the place in which it comes to rest. That can be the site of a host atom, which it has pushed away. These are single hops, often uphill or with neighbours moving too, and not a path across the film.", "method": "Plane-wave PAW DFT in our DFT code, in neutral cells at the host's own lattice, with a Gaussian smearing of 0.1 eV and no vibrational terms. r²SCAN relaxed the atoms to about 0.025 eV/Å, and ran climbing-image elastic bands to 0.06, at the one k-point (¼, ¼, ¼) and without the program's default test that a top has only one unstable direction. Its energies are single points with a search for lower electronic states, on a shifted 2×2×2 mesh, with a smooth cutoff centred on 510 eV, and are extrapolated to no smearing. PBEsol and RPBE have the same structures, scaled to the host's volume in that functional, with no relaxation or search of their own, so a very low barrier can come out negative. They start from r²SCAN's state, or for a foreign guest from V to Ni afresh, with a moment on it.", "search": "The learned potential PET-MAD-S 1.6 let the guest fall, up to six times, to any lower state that it found within 2 Å or behind a barrier under 0.3 eV. It then pulled it in up to 16 directions until it rested in a well 2 Å or more away, and relaxed up to six of those paths. r²SCAN ran up to four of the lowest. From r²SCAN's start, another learned potential then made bands to up to 32 points around the guest, and r²SCAN ran up to three of the lowest. Where r²SCAN met a lower start, both searches proposed again from there, for up to six rounds in all. r²SCAN's lowest band from the last start that moves the guest 1.8 Å or more is given, with any that ends in a well preferred. In 1 of the voids a like guest's result pointed to a much lower path or site, so its path, or its whole structure with this guest in its place, was tried too, with more rounds from any lower start. ", "definitions": "The solution energy is the cell's with the guest, less the host's and that of an atom of the guest's element. Where the host relaxed to a lower state once the guest was taken out, that state is the reference (host_settled_by_eV). The barrier is the path's top over its start, and the top over the element is the sum of those two. Any settling of the glass along the path counts in its top and end. An element's reference is its crystal, relaxed in each functional: body-centred cubic Nb. A rate is (kT/h) exp(−barrier/kT), with that prefactor assumed, for a guest that is already at the start. It ignores the hop back, and so is no rate of diffusion. Neighbours lie within 0.45 Å of the sum of the two covalent radii. Charges and volumes are Bader's, and are null where the program warned of unstable basins at or beside the guest, and for Be, whose charges proved erratic. Moments are Hirshfeld's, and in a host that is otherwise no magnet a small one on the cell alone may be an artefact. atoms_near lists those within 3.6 Å of the guest, by their x, y and z from it in Å. band is at the one k-point, and gives each image's distance of the guest from its start in Å, and its energy in eV. Of the other bands, an unfinished one was usually stopped as too high, so its top is no saddle, and one to no well ends under 0.05 eV below its top. band's_warnings are the program's own codes. estimated_change_at_a_relaxed_volume_eV comes from the pressures and the bulk modulus, and isn't included in any value.", "lab_check": "This missed its check. In 16 scored cases in Pd–Cu–Si and Fe–Ni–B glasses, the main method's mean barrier was on average 58% from the measured activation energy of diffusion (as tabulated by Faupel et al., Rev. Mod. Phys., 2003), and too low in all, where our mark was 25%. So these single hops' barriers and rates shouldn't be taken for those of long-range diffusion. Changes between guests in one glass were off by a mean of 0.84 eV, or 95% of their measured size, and 29 of the 45 over 0.3 eV had the right sign. No solution energy was checked.", "known_errors": "Sites differ, so in nitrides and carbides a case's mean solution energy has a standard error of about 0.24 eV (34% of its typical size), and its mean barrier one of 0.23 eV (18%). In other hosts those are 0.16 eV (26%) and 0.18 eV (16%). A missed path leaves a barrier too high, and a missed site leaves a solution energy too high and usually its barrier too low. A settling of the glass that no run exposed counts as binding, and leaves a solution energy too low. The later rounds of the search lowered the first round's top by over 0.1 eV in 161 of 791 voids. In 5% of hops the motion across the top is chiefly the host's, so the barrier of the guest's own step may differ. In 15 cases, a search twice as hard from another seed moved 90 solution energies by a mean of 0.24 eV (31% of their mean size): 22 down and 14 up by over 0.1 eV, and at worst by 2.0. It moved 88 barriers by a mean of 0.29 eV (22% of their mean size): 22 down and 24 up by over 0.1 eV, and at worst by 2.5. It moved those 15 cases' mean barriers by a mean of 0.16 eV (12% of their mean size). Going from the one k-point to the mesh moved 1309 barriers of voids and vacancies by a mean of 0.05 eV (5% of their mean size), and a 3×3×3 mesh then moved 16 voids' barriers by a mean of 0.02 eV (1% of their mean size). VASP's r²SCAN, on the same structures, differed from 23 barriers by a mean of 0.005 eV (0.5% of their mean size). The test of a top's order left 13 voids' barriers unchanged, 12 of them in metallic glasses. Three more, in trial cells of nitrides, gave no comparison, as the repeat found a lower start. No larger cell was tried.", "the_host": {"cells": "3 periodic cells with no surface, chosen from four or five for a low energy and no strong Bragg peak, though so small a cell can be partly ordered or demixed. Learned potentials quenched them from the melt (NEP89, under 1 GPa, at about 2 and 40 K/ps). The learned PET-MAD-S 1.6 annealed each briefly and kept whichever of 500 or more local disturbances, swaps of unlike atoms among them, lowered it, and r²SCAN relaxed it to about zero stress. Such a glass can still settle further, and a deposited film can be more porous, less pure or crystalline.", "atoms_in_a_cell": {"P": 20, "Ru": 80}, "in_r²SCAN_without_spin": {"density_g_cm3": 10.66, "one_cell's_rough_bulk_modulus_GPa": 290, "states_at_the_Fermi_level_per_eV_and_atom": 0.82, "mean_Bader_charges_e": {"P": -0.18, "Ru": 0.04}}}, "over_the_voids": {"solution_energy_eV": {"count": 6, "mean": {"r²SCAN": -0.37, "PBEsol": -0.39, "RPBE": -0.36}, "r²SCAN's_range": [-0.9, 0.48], "r²SCAN's_standard_error": 0.21, "methods'_agreement_beyond_0.05_eV": {"on_each_member's_sign": {"agree": 5, "disagree": 0, "too_close_to_tell": 1}, "on_each_pair's_order": {"agree": 15, "disagree": 0}}}, "barrier_eV": {"count": 6, "mean": {"r²SCAN": 1.33, "PBEsol": 1.42, "RPBE": 1.22}, "r²SCAN's_range": [1.92], "r²SCAN's_standard_error": 0.16, "methods'_agreement_beyond_0.05_eV": {"on_each_member's_sign": {"agree": 6, "disagree": 0}, "on_each_pair's_order": {"agree": 12, "disagree": 0, "too_close_to_tell": 3}}}, "top_over_the_element_eV": {"count": 6, "mean": {"r²SCAN": 0.96, "PBEsol": 1.03, "RPBE": 0.87}, "r²SCAN's_range": [1.78], "r²SCAN's_standard_error": 0.27, "methods'_agreement_beyond_0.05_eV": {"on_each_member's_sign": {"agree": 6, "disagree": 0}, "on_each_pair's_order": {"agree": 14, "disagree": 1}}}}, "voids": [{"cell": 1, "took_the_site_of_a_host_atom": "Ru", "solution_energy_eV": {"r²SCAN": -0.62, "PBEsol": -0.53, "RPBE": -0.52}, "barrier_eV": {"r²SCAN": 1.92, "PBEsol": 2.12, "RPBE": 1.75}, "top_over_the_element_eV": {"r²SCAN": 1.3, "PBEsol": 1.59, "RPBE": 1.22}, "end_over_start_eV": {"r²SCAN": 1.72, "PBEsol": 1.96, "RPBE": 1.57}, "log10_of_the_hop's_rate_per_s": {"100 °C": {"r²SCAN": -13.0, "PBEsol": -15.7, "RPBE": -10.7, "spread": 5.0}, "400 °C": {"r²SCAN": -1.2, "PBEsol": -2.7, "RPBE": 0.1, "spread": 2.8}}, "in_r²SCAN": {"start's_distance_from_the_void_Å": 1.7, "at_the_start": {"neighbours": {"P": {"count": 3, "shortest_Å": 2.67, "mean_Å": 2.76}, "Ru": {"count": 10, "shortest_Å": 2.59, "mean_Å": 2.85}}, "charge_e": 1.41, "volume_Å³": 12.3, "moment_μB": 0.0, "atoms_near": "Ru 2.01 -0.92 -1.35; Ru -1.26 2.28 -0.35; Ru 1.07 2.25 0.92; P 0.37 -2.42 -1.06; Ru -1.82 -1.82 -0.76; Ru -2.46 0.25 1.06; P -0.85 1.48 2.10; Ru 1.94 -1.10 1.56; Ru -0.47 -0.42 -2.65; P 2.77 0.71 0.53; Ru -0.36 -2.45 1.71; P -0.48 1.88 -2.56; Ru -2.87 0.38 -1.53; Ru 1.01 0.75 3.31"}, "host_atoms_displaced_over_1_Å_at_the_start": {"P": 1, "Ru": 2}, "rise_in_the_cell's_pressure_on_insertion_GPa": 3.8, "estimated_change_at_a_relaxed_volume_eV": {"solution_energy": -0.22, "barrier": -0.21}, "at_the_top": {"neighbours": {"P": {"count": 2, "shortest_Å": 2.66, "mean_Å": 2.88}, "Ru": {"count": 10, "shortest_Å": 2.44, "mean_Å": 2.85}}, "charge_e": 1.37, "volume_Å³": 13.0, "moment_μB": 0.0, "atoms_near": "Ru -0.04 -1.04 2.21; Ru 2.26 1.00 0.33; P 0.69 -0.22 -2.56; Ru -1.58 0.01 -2.19; Ru -0.92 1.40 2.14; Ru 2.21 -1.28 -1.22; Ru -2.09 1.98 -0.25; Ru -2.70 -0.29 1.20; Ru -0.40 -2.54 -1.66; P -2.63 -1.43 -0.80; Ru 0.79 -2.97 0.62; Ru 2.66 -1.25 1.42; P -0.37 3.19 0.65; Ru -1.83 -3.01 0.55"}, "moving_most_across_the_top": "the guest", "at_the_end": {"neighbours": {"P": {"count": 2, "shortest_Å": 2.7, "mean_Å": 2.86}, "Ru": {"count": 12, "shortest_Å": 2.54, "mean_Å": 2.91}}, "charge_e": 1.37, "volume_Å³": 12.9, "moment_μB": 0.0}, "jump_Å": 2.63, "neighbours_left_behind": 8, "other_atoms_that_moved_over_1_Å": ["Ru 2.2", "P 1.9"], "band": [[0.0, 0.0], [0.4, 0.05], [0.5, 0.32], [0.8, 0.61], [0.9, 0.98], [1.2, 1.28], [1.6, 1.79], [1.9, 1.95], [2.4, 1.96], [2.5, 1.81], [2.6, 1.78]], "other_bands'_tops_eV": ["3.63"], "moved_with_spin": false, "rise_in_the_cell's_pressure_from_start_to_top_GPa": 1.55}}, {"cell": 1, "doubts": ["Some of these results are doubtful; see the notes after them."], "solution_energy_eV": {"r²SCAN": -0.37, "PBEsol": -0.28, "RPBE": -0.32}, "barrier_eV": {"r²SCAN": 1.38, "PBEsol": 1.57, "RPBE": 1.24}, "top_over_the_element_eV": {"r²SCAN": 1.01, "PBEsol": 1.29, "RPBE": 0.93}, "end_over_start_eV": {"r²SCAN": 0.27, "PBEsol": 0.44, "RPBE": 0.24}, "log10_of_the_hop's_rate_per_s": {"100 °C": {"r²SCAN": -5.8, "PBEsol": -8.3, "RPBE": -3.9, "spread": 4.4}, "400 °C": {"r²SCAN": 2.8, "PBEsol": 1.4, "RPBE": 3.8, "spread": 2.4}}, "in_r²SCAN": {"start's_distance_from_the_void_Å": 0.7, "at_the_start": {"neighbours": {"P": {"count": 2, "shortest_Å": 2.5, "mean_Å": 2.54}, "Ru": {"count": 10, "shortest_Å": 2.49, "mean_Å": 2.75}}, "charge_e": 1.3, "volume_Å³": 11.4, "moment_μB": 0.0, "atoms_near": "Ru 1.71 -1.31 -1.24; P 1.08 1.89 1.22; Ru -0.49 2.24 -1.05; Ru -0.52 -0.14 -2.53; P 0.21 -2.55 0.33; Ru -1.36 1.52 1.63; Ru -1.81 -1.81 -0.55; Ru -0.76 -1.35 2.14; Ru 2.23 1.48 -0.76; Ru -2.66 0.65 -0.84; Ru 1.99 -1.36 1.57; P -2.97 -0.46 1.22; Ru 1.38 0.71 3.17"}, "host_atoms_displaced_over_1_Å_at_the_start": {"P": 1, "Ru": 1}, "rise_in_the_cell's_pressure_on_insertion_GPa": 3.87, "estimated_change_at_a_relaxed_volume_eV": {"solution_energy": -0.23, "barrier": -0.14}, "at_the_top": {"neighbours": {"P": {"count": 2, "shortest_Å": 2.51, "mean_Å": 2.61}, "Ru": {"count": 10, "shortest_Å": 2.49, "mean_Å": 2.68}}, "charge_e": 1.29, "volume_Å³": 11.2, "moment_μB": 0.0, "atoms_near": "Ru -0.19 2.31 -0.92; P 0.07 -2.40 0.73; Ru 1.84 -1.21 -1.19; Ru -2.17 -0.72 1.07; Ru -0.32 0.16 -2.53; Ru -1.07 1.74 1.70; Ru -0.06 -0.91 2.50; P 1.29 1.90 1.44; Ru 2.44 1.15 -0.37; Ru -2.49 0.84 -1.00; Ru -0.66 -2.31 -1.49; Ru 2.37 -0.93 1.69"}, "moving_most_across_the_top": "P, 4.1 Å from the guest", "at_the_end": {"neighbours": {"P": {"count": 1, "shortest_Å": 2.46, "mean_Å": 2.46}, "Ru": {"count": 12, "shortest_Å": 2.55, "mean_Å": 2.89}}, "charge_e": 1.32, "volume_Å³": 12.6, "moment_μB": 0.0}, "jump_Å": 2.15, "neighbours_left_behind": 5, "other_atoms_that_moved_over_1_Å": ["Ru 2.5", "P 2.1"], "band": [[0.0, 0.0], [0.1, 0.53], [0.1, 1.35], [0.4, 0.84], [0.2, 1.38], [0.2, 1.39], [0.3, 1.45], [0.6, 1.01], [1.6, 0.9], [2.2, 0.54], [2.1, 0.38]], "other_bands'_tops_eV": ["1.51", "1.72", "2.24 (unfinished)", "2.34 (unfinished)", "2.61 (unfinished)"], "moved_with_spin": false, "rise_in_the_cell's_pressure_from_start_to_top_GPa": 1.1}, "notes_on_the_results": {"doubts": ["The motion across the top is chiefly that of other atoms, so the barrier of the hopping atom's own step may differ."]}}, {"cell": 2, "solution_energy_eV": {"r²SCAN": -0.03, "PBEsol": -0.21, "RPBE": -0.14}, "barrier_eV": {"r²SCAN": 1.27, "PBEsol": 1.33, "RPBE": 1.22}, "top_over_the_element_eV": {"r²SCAN": 1.24, "PBEsol": 1.12, "RPBE": 1.07}, "end_over_start_eV": {"r²SCAN": 0.24, "PBEsol": 0.39, "RPBE": 0.31}, "log10_of_the_hop's_rate_per_s": {"100 °C": {"r²SCAN": -4.2, "PBEsol": -5.0, "RPBE": -3.5, "spread": 1.5}, "400 °C": {"r²SCAN": 3.6, "PBEsol": 3.2, "RPBE": 4.0, "spread": 0.8}}, "in_r²SCAN": {"start's_distance_from_the_void_Å": 0.9, "at_the_start": {"neighbours": {"P": {"count": 4, "shortest_Å": 2.63, "mean_Å": 2.78}, "Ru": {"count": 11, "shortest_Å": 2.58, "mean_Å": 2.85}}, "charge_e": 1.39, "volume_Å³": 11.8, "moment_μB": 0.0, "atoms_near": "Ru -1.45 -0.57 2.06; Ru -1.49 0.86 -1.96; P -1.86 1.85 0.20; Ru 0.42 -2.38 1.08; Ru 2.30 -1.34 -0.44; Ru 1.72 -0.30 2.06; P 1.04 1.19 -2.21; P 1.34 1.92 1.46; Ru -1.81 -1.95 -0.81; Ru 0.18 2.79 -0.59; Ru 2.61 1.29 -0.22; P 0.26 -2.73 -1.28; Ru 0.82 -1.06 -2.73; Ru -0.81 2.08 2.30; Ru -3.31 0.05 -0.08"}, "host_atoms_displaced_over_1_Å_at_the_start": {"P": 2, "Ru": 2}, "rise_in_the_cell's_pressure_on_insertion_GPa": 2.73, "estimated_change_at_a_relaxed_volume_eV": {"solution_energy": -0.11, "barrier": -0.06}, "at_the_top": {"neighbours": {"P": {"count": 3, "shortest_Å": 2.49, "mean_Å": 2.6}, "Ru": {"count": 11, "shortest_Å": 2.52, "mean_Å": 2.95}}, "charge_e": 1.37, "volume_Å³": 12.3, "moment_μB": 0.0, "atoms_near": "P 1.75 1.17 -1.32; Ru -1.72 1.25 -1.37; P -1.41 1.68 1.30; Ru 1.36 -1.10 -1.93; Ru -0.63 -0.18 2.53; Ru -1.42 -2.16 0.56; P 0.72 -2.63 -0.37; Ru -1.38 -1.49 -2.06; Ru 2.58 -1.24 0.50; Ru 0.46 2.95 0.81; Ru 2.67 1.39 0.76; Ru 0.78 -2.37 2.03; Ru -3.22 -0.65 -0.63; Ru 0.44 2.82 -2.08; Ru -0.34 0.41 -3.54"}, "moving_most_across_the_top": "Ru, 2.5 Å from the guest", "at_the_end": {"neighbours": {"P": {"count": 2, "shortest_Å": 2.53, "mean_Å": 2.54}, "Ru": {"count": 10, "shortest_Å": 2.5, "mean_Å": 2.86}}, "charge_e": 1.38, "volume_Å³": 12.8, "moment_μB": 0.0}, "jump_Å": 2.02, "neighbours_left_behind": 8, "other_atoms_that_moved_over_1_Å": ["P 1.8", "Ru 1.8", "P 1.5", "P 1.4", "Ru 1.2", "Ru 1.2", "Ru 1.0"], "band": [[0.0, 0.0], [0.3, 0.19], [0.6, 0.92], [0.8, 0.88], [1.1, 1.19], [1.7, 1.08], [2.0, 0.31]], "other_bands'_tops_eV": ["3.84", "3.84", "1.92 (unfinished)", "2.86 (unfinished)"], "moved_with_spin": false, "rise_in_the_cell's_pressure_from_start_to_top_GPa": 0.68}}, {"cell": 2, "solution_energy_eV": {"r²SCAN": 0.48, "PBEsol": 0.67, "RPBE": 0.48}, "barrier_eV": {"r²SCAN": 1.31, "PBEsol": 1.3, "RPBE": 1.12}, "top_over_the_element_eV": {"r²SCAN": 1.78, "PBEsol": 1.98, "RPBE": 1.6}, "end_over_start_eV": {"r²SCAN": 0.73, "PBEsol": 0.58, "RPBE": 0.59}, "log10_of_the_hop's_rate_per_s": {"100 °C": {"r²SCAN": -4.8, "PBEsol": -4.7, "RPBE": -2.3, "spread": 2.5}, "400 °C": {"r²SCAN": 3.4, "PBEsol": 3.4, "RPBE": 4.7, "spread": 1.3}}, "in_r²SCAN": {"start's_distance_from_the_void_Å": 1.0, "at_the_start": {"neighbours": {"P": {"count": 4, "shortest_Å": 2.66, "mean_Å": 2.76}, "Ru": {"count": 10, "shortest_Å": 2.5, "mean_Å": 2.91}}, "charge_e": 1.42, "volume_Å³": 12.4, "moment_μB": 0.0, "atoms_near": "Ru 0.85 1.20 2.02; Ru -0.36 -2.53 -0.58; P 2.01 -1.74 -0.04; P -0.56 2.48 -0.86; Ru -1.18 0.53 -2.36; Ru 1.38 1.53 -1.74; Ru -1.70 -1.48 1.57; Ru 2.77 0.38 0.24; P -1.65 0.72 2.16; P -2.07 -1.39 -1.44; Ru -2.88 1.18 -0.15; Ru 0.80 -2.57 1.85; Ru -1.26 2.73 1.27; Ru 2.43 -0.86 -2.29"}, "host_atoms_displaced_over_1_Å_at_the_start": {"Ru": 2}, "rise_in_the_cell's_pressure_on_insertion_GPa": 4.59, "estimated_change_at_a_relaxed_volume_eV": {"solution_energy": -0.3, "barrier": -0.04}, "at_the_top": {"neighbours": {"P": {"count": 2, "shortest_Å": 2.47, "mean_Å": 2.49}, "Ru": {"count": 9, "shortest_Å": 2.39, "mean_Å": 2.73}}, "charge_e": 1.29, "volume_Å³": 11.8, "moment_μB": 0.0, "atoms_near": "Ru 1.16 0.47 2.04; Ru 0.58 -2.16 -0.87; P -0.07 1.92 -1.55; P -1.35 -0.22 2.11; Ru -2.61 0.55 -0.24; Ru 1.74 0.53 -1.98; Ru -0.93 -0.45 -2.50; Ru -1.24 2.05 1.56; Ru -1.18 -2.31 1.22; Ru 1.40 2.54 0.15; Ru 3.00 -0.56 0.13; P -1.56 -2.64 -1.69"}, "moving_most_across_the_top": "P, 3.9 Å from the guest", "at_the_end": {"neighbours": {"P": {"count": 2, "shortest_Å": 2.42, "mean_Å": 2.52}, "Ru": {"count": 12, "shortest_Å": 2.4, "mean_Å": 2.97}}, "charge_e": 1.3, "volume_Å³": 12.6, "moment_μB": 0.0}, "jump_Å": 2.49, "neighbours_left_behind": 6, "other_atoms_that_moved_over_1_Å": ["Ru 1.6", "Ru 1.6", "Ru 1.2"], "band": [[0.0, 0.0], [0.3, 0.16], [0.5, 0.36], [0.7, 1.08], [0.9, 1.28], [1.0, 1.14], [1.1, 1.15], [1.6, 0.85], [1.9, 0.67], [2.0, 0.72], [2.5, 0.71]], "band's_warnings": ["neb_end_point"], "other_bands'_tops_eV": ["1.39", "1.72", "1.72 (unfinished)", "2.22 (unfinished)", "2.37 (unfinished)", "3.54 (unfinished)", "3.88 (unfinished)"], "moved_with_spin": false, "rise_in_the_cell's_pressure_from_start_to_top_GPa": 0.28}}, {"cell": 3, "took_the_site_of_a_host_atom": "Ru", "solution_energy_eV": {"r²SCAN": -0.9, "PBEsol": -1.19, "RPBE": -0.9}, "barrier_eV": {"r²SCAN": 1.42, "PBEsol": 1.53, "RPBE": 1.36}, "top_over_the_element_eV": {"r²SCAN": 0.52, "PBEsol": 0.34, "RPBE": 0.46}, "end_over_start_eV": {"r²SCAN": 0.99, "PBEsol": 1.15, "RPBE": 0.97}, "log10_of_the_hop's_rate_per_s": {"100 °C": {"r²SCAN": -6.3, "PBEsol": -7.8, "RPBE": -5.5, "spread": 2.3}, "400 °C": {"r²SCAN": 2.5, "PBEsol": 1.7, "RPBE": 2.9, "spread": 1.2}}, "in_r²SCAN": {"start's_distance_from_the_void_Å": 3.0, "at_the_start": {"neighbours": {"P": {"count": 3, "shortest_Å": 2.49, "mean_Å": 2.69}, "Ru": {"count": 12, "shortest_Å": 2.59, "mean_Å": 2.94}}, "charge_e": 1.37, "volume_Å³": 12.3, "moment_μB": 0.0, "atoms_near": "P -1.03 -0.29 -2.25; Ru -0.58 -1.97 1.57; P 2.43 -0.80 -0.78; Ru 2.28 1.45 0.02; Ru -1.23 0.40 2.37; Ru -2.73 0.02 0.35; Ru 0.84 -2.62 -0.68; Ru 1.98 -1.39 1.51; P -1.74 2.25 0.53; Ru 1.31 0.19 -2.63; Ru 0.51 2.53 -1.50; Ru 0.27 2.62 1.58; Ru -1.91 -2.33 -0.68; Ru -2.16 1.70 -1.65; Ru 2.08 0.84 2.71"}, "host_atoms_displaced_over_1_Å_at_the_start": {"P": 1, "Ru": 3}, "rise_in_the_cell's_pressure_on_insertion_GPa": 2.04, "estimated_change_at_a_relaxed_volume_eV": {"solution_energy": -0.06, "barrier": -0.08}, "at_the_top": {"neighbours": {"P": {"count": 2, "shortest_Å": 2.56, "mean_Å": 2.66}, "Ru": {"count": 10, "shortest_Å": 2.59, "mean_Å": 2.83}}, "charge_e": 1.36, "volume_Å³": 12.7, "moment_μB": 0.0, "atoms_near": "P 1.09 1.34 1.89; Ru -0.78 -2.46 -0.14; Ru 1.88 -1.79 -0.19; Ru 0.21 2.62 0.01; Ru -2.15 -0.39 -1.47; Ru -2.25 -0.59 1.26; P -1.43 1.89 -1.41; Ru 0.34 -1.82 2.06; Ru 2.38 0.84 -1.48; Ru 2.88 0.17 1.16; Ru -1.99 1.94 1.42; Ru -0.87 0.36 3.09"}, "moving_most_across_the_top": "the guest", "at_the_end": {"neighbours": {"P": {"count": 2, "shortest_Å": 2.53, "mean_Å": 2.63}, "Ru": {"count": 10, "shortest_Å": 2.55, "mean_Å": 2.84}}, "charge_e": 1.37, "volume_Å³": 12.9, "moment_μB": 0.0}, "jump_Å": 2.06, "neighbours_left_behind": 7, "other_atoms_that_moved_over_1_Å": ["Ru 2.2", "Ru 1.8", "P 1.5"], "band": [[0.0, 0.0], [0.4, 0.11], [0.7, 0.51], [1.2, 1.12], [1.9, 1.45], [2.1, 1.27], [2.1, 0.98]], "other_bands'_tops_eV": ["2.12", "2.23", "1.72 (unfinished)", "2.03 (unfinished)", "2.69 (unfinished)", "3.01 (unfinished)"], "moved_with_spin": false, "rise_in_the_cell's_pressure_from_start_to_top_GPa": 1.06}}, {"cell": 3, "took_the_site_of_a_host_atom": "Ru", "barrier_eV": {"PBEsol": 0.68, "RPBE": 0.64}, "end_over_start_eV": {"PBEsol": 0.19, "RPBE": 0.05}, "log10_of_the_hop's_rate_per_s": {"100 °C": {"r²SCAN": 3.4, "PBEsol": 3.7, "RPBE": 4.3, "spread": 0.9}, "400 °C": {"r²SCAN": 7.9, "PBEsol": 8.1, "RPBE": 8.4, "spread": 0.5}}, "in_r²SCAN": {"start's_distance_from_the_void_Å": 1.6, "at_the_start": {"neighbours": {"P": {"count": 3, "shortest_Å": 2.57, "mean_Å": 2.85}, "Ru": {"count": 11, "shortest_Å": 2.5, "mean_Å": 2.86}}, "charge_e": 1.34, "volume_Å³": 12.2, "moment_μB": 0.0, "atoms_near": "Ru -1.01 -0.10 -2.28; Ru 0.29 0.60 2.47; P 2.54 0.24 -0.31; Ru -0.24 2.46 0.74; Ru 0.95 -2.31 -0.86; Ru -1.89 -2.04 0.06; Ru 2.07 -1.35 1.30; Ru -2.18 0.87 1.53; P -2.89 -0.09 -0.55; Ru 1.53 2.31 -1.20; P -0.53 2.15 -2.10; Ru 1.80 -0.50 -2.55; Ru -1.36 -1.59 2.54; Ru -2.46 2.05 -0.96"}, "host_atoms_displaced_over_1_Å_at_the_start": {"Ru": 1}, "rise_in_the_cell's_pressure_on_insertion_GPa": 3.39, "estimated_change_at_a_relaxed_volume_eV": {"solution_energy": -0.17, "barrier": 0.0}, "at_the_top": {"neighbours": {"P": {"count": 2, "shortest_Å": 2.67, "mean_Å": 2.72}, "Ru": {"count": 11, "shortest_Å": 2.62, "mean_Å": 2.9}}, "charge_e": 1.37, "volume_Å³": 13.0, "moment_μB": 0.0, "atoms_near": "Ru 0.40 2.49 -0.72; Ru 0.83 -1.87 1.65; Ru -0.33 -2.59 -0.52; P 2.55 -0.59 0.55; Ru -1.51 1.98 1.03; P -1.50 1.64 -1.64; Ru -2.14 -0.61 -1.68; Ru -0.92 0.03 2.64; Ru 0.37 -1.03 -2.57; Ru 2.37 1.54 0.97; Ru 2.46 0.68 -1.73; Ru 2.42 -2.28 -0.80; Ru 0.47 2.23 2.57"}, "moving_most_across_the_top": "P, 2.7 Å from the guest", "at_the_end": {"neighbours": {"P": {"count": 1, "shortest_Å": 2.8, "mean_Å": 2.8}, "Ru": {"count": 13, "shortest_Å": 2.56, "mean_Å": 2.87}}, "charge_e": 1.37, "volume_Å³": 12.2, "moment_μB": 0.0}, "jump_Å": 2.28, "neighbours_left_behind": 6, "other_atoms_that_moved_over_1_Å": ["P 2.5", "Ru 1.8", "Ru 1.0"], "band": [[0.0, 0.0], [0.1, 0.13], [0.5, 0.34], [1.1, 0.32], [1.4, 0.62], [1.5, 0.24], [1.6, 0.15], [1.6, 0.25], [1.7, 0.09], [1.9, -0.07], [2.3, -0.07]], "other_bands'_tops_eV": ["1.09 (unfinished)", "1.37 (unfinished)", "1.65 (unfinished)", "2.47 (unfinished)"], "moved_with_spin": false, "rise_in_the_cell's_pressure_from_start_to_top_GPa": -0.03}}], "run_times": ["a search for paths on the learned potential PET-MAD-S 1.6 (101 atoms): 4,287 s on 16 vCPUs (Intel Xeon).", "r²SCAN relaxations and elastic bands in our DFT code, for a guest in a void, 22 runs (101 atoms): 31 to 165 s each on one H100.", "searches for saddles and their ends with a learned potential, and not DFT, 9 runs (101 atoms): 34 to 113 s each on one shared H100.", "a search for paths on the learned potential PET-MAD-S 1.6, 5 runs (101 atoms): 1,267 to 2,072 s each on 4 vCPUs (AMD EPYC, Intel Xeon).", "searches for lower electronic states, and single points in r²SCAN, PBEsol and RPBE, in our DFT code, 7 runs (100 to 101 atoms): 36 to 103 s each on one H100.", "r²SCAN relaxation of an element's crystal in our DFT code (1 atoms): 9 s on 8 vCPUs (AMD EPYC).", "PBEsol relaxation of an element's crystal in our DFT code (1 atoms): 7 s on 8 vCPUs (AMD EPYC).", "RPBE relaxation of an element's crystal in our DFT code (1 atoms): 6 s on 8 vCPUs (AMD EPYC).", "searches for lower electronic states, and single points in r²SCAN, PBEsol and RPBE, in our DFT code, 2 runs (100 atoms): 35 to 36 s each on one H200."]}